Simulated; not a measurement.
{"formula": "LaMg3Pd2", "space_group": "C2/m", "property": "optical response and colour of a metal", "method": {"name": "r²SCAN", "program": "dft", "known_error": "In our tests on 21 metals, its reflectance near 633 nm missed the measured one by 4 percentage points in the median, but by 19 to 28 in copper, TiN and AuAl₂, and in an earlier test by 38 in VN."}, "notes": ["The spectrum is that of independent particles, without local fields or spin–orbit coupling. The free electrons' damping isn't calculated, but taken as 0.1 eV. The transitions between bands are smeared by 0.1 eV, and their lifetimes, which would smooth peaks and dips, are left out.", "A reflectance is a flat surface's at normal incidence, and the colour is that of its mirror reflection in daylight. They and ε are means over polarisations. The film is free-standing and has that mean ε, and the sunlight is AM1.5G. The sphere is far smaller than the wavelength, and a value for a range is a mean over photon energy.", "r²SCAN misplaces the f levels of La, so the transitions from or to them are unreliable.", "The lowest plasmon is taken as the first energy at which ε₁ rises through zero with an ε₂ under 2, or under 5 if that zero is sharp. The strongest peak of energy loss can lie far higher. Over 8 eV ε₁ often grazes zero, so the plasmon can be many eV wide, and another zero could have counted. Its energy hasn't been tested against measurement."], "caution": "The crystal's structure or ground state is in some doubt; see the notes after the results.", "values": {"unscreened_plasma_energy_of_free_electrons_eV": 3.82, "least_unscreened_plasma_energy_over_polarisations_eV": 3.29, "polarisation_of_plasmon_and_onset": "in the direction in which the crystal conducts best", "lowest_plasmon_eV": 10.61, "interband_onset_eV": null, "reflectance_percent": {"450 nm": 49, "550 nm": 65, "633 nm": 70, "650 nm": 70}, "permittivity_at_633_nm": {"ε1": -12, "ε2": 11}, "interband_ε2": {"0.5 eV": 111, "0.75 eV": 68, "1 eV": 46, "1.25 eV": 30, "1.5 eV": 19, "2 eV": 11, "3 eV": 6.9, "5 eV": 4.2}, "plasmonic_quality_−ε1/ε2_at_633_nm": 1.1, "colour_CIELAB": {"L*": 85, "a*": -2, "b*": 14, "C*": 14}, "sunlight_absorbed_by_an_opaque_piece_percent": 30, "daylight_through_a_10_nm_film_percent": 38, "width_of_hyperbolic_range_eV": 0.0, "absorption_of_a_small_sphere_in_water_um2_per_um3": {"400 to 700 nm": 29, "700 to 1350 nm": 4.0}, "mean_interband_ε2_from_800_to_2500_nm": 50}, "structure": {"cell": {"a": 16.845, "b": 4.212, "c": 8.731, "beta": 121.34}, "sites": [["La", "4i", 0.1396, 0, 0.2027], ["Mg", "4i", 0.0393, 0, 0.7028], ["Mg", "4i", 0.3191, 0, 0.0912], ["Mg", "4i", 0.3879, 0, 0.4899], ["Pd", "4i", 0.2053, 0, 0.7257], ["Pd", "4i", 0.4935, 0, 0.1491]], "relaxed_in": "r²SCAN", "starting_structure": "a calculated one from the Alexandria database"}, "ground_state": {"method": "r²SCAN", "program": "dft", "energy_above_hull_meV_per_atom": 61, "magnetic_order": "none"}, "notes_on_the_results": {"notes": ["The free electrons' plasma energy is 3.82 eV (4.5 along b, 3.6 at 50° from c and 3.3 at 19° from a). The plasmon is given for light polarised in the direction in which the crystal conducts best. With the transitions between bands, the lowest plasmon lies at 10.61 eV, where that polarisation's ε₁ rises through zero and ε₂, with the free electrons' part, is 0.97.", "Up to 8 eV, the mean ε₂ of the transitions between bands has a local peak of 8.1 at 3.7 eV. For light polarised in the direction in which the crystal conducts best, the ε₂ of the transitions between bands is already over 1 at 0.3 eV, the lowest energy that is looked at, so no onset is given. A clear window, in which it stays under 1 just above the plasmon, is looked for only where the plasmon lies under 5 eV.", "At 633 nm, by axis, ε is −16 + 13i at 8° from a, −13 + 9.7i along b and −6.8 + 11i nearly perpendicular to the ab plane. Depending on the polarisation, the reflectance runs from 61 to 75%, a contrast of 14 points.", "The absorption of a small sphere of it in water has no strong, clear peak between 0.5 and 5 eV, but rises to 122 μm² per μm³ by 5 eV. The sphere's plasmon needs ε₁ near −3.5 and a small ε₂.", "From 3.11 eV to 3.48 eV, ε₁ is negative for one polarisation and positive for another. But to count as hyperbolic it has to be larger in size than ε₂ in both, and no such range is 0.05 eV wide. Within that stretch it comes nearest at 3.28 eV, where ε is −3.5 + 6.4i at 15° from a and 0.31 + 7.4i at 46° from c.", "The remaining notes are on the crystal's structure and ground state.", "Another structure of this formula, one from Alexandria in space group P6/mmm, lies 41 meV per atom below the crystal."]}, "run_times": {"this_property": ["r²SCAN single point with independent-particle optics (12 atoms, 225 k-points, 198 bands, k·p interpolation between the k-points): 75 s on 16 vCPUs (Intel Xeon)."]}}